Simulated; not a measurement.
{"step": "Rh(CH2CHCHCH2)* → Rh(CH2CHCCH2)* + H*", "face": "Rh(211)", "about": "Part of a network of reactions for the thermal atomic layer deposition of Rh on itself. The slab was cut from the crystal at rev-vdW-DF2's lattice (a = 3.811 Å), and is 8.4 Å thick, with its lowest 50% of atoms held. It has (111) terraces three atoms wide, between (100) steps. In rev-vdW-DF2's tests of this slab with Cl, CO and an adatom, a finer k-mesh than the energies' moved an energy of adsorption by up to 0.02 eV (1.3%), a wider cell (where the site was the same) by 0.006 eV (0.4%), and more held layers by 0.03 eV (1.7%), where the percentages are of those energies' mean size. The clean slab has no moment in rev-vdW-DF2, but r²SCAN+rVV10 has a magnetic state that is 2 meV an atom lower, which isn't used.", "method": "Plane-wave PAW DFT in our DFT code. rev-vdW-DF2 made the structures and vibrations, from starts that learned potentials proposed, and r²SCAN+rVV10, optB88-vdW and RPBE are single points on those structures. optB88-vdW is close kin to rev-vdW-DF2, so their agreement shows little, and RPBE has no dispersion, so it binds large fragments too weakly. A star marks what is adsorbed. Each fragment is alone in its cell on a clean face, where a film that grows is crowded and rough. Energies are electronic, with no zero-point energy unless they say so. The slab is Rh72, with its lowest 36 atoms held, in a cell of 1.07 nm² by 25 Å, with a dipole correction. Its k-mesh is 2×2 shifted for structures and 3×3 for energies, which are extrapolated from a Gaussian smearing of 0.2 eV. Each energy had a search for lower electronic states. rev-vdW-DF2's also tested for a magnet, and the other methods have spin only where it found one. Wavenumbers are with the slab held still, so by the reduced mass the stretch of a bond to one of its atoms is too low, by up to about half where that atom is much the lighter. Reactants and products are each at their lowest found, and apart, from runs that aren't among those timed here. Atoms count as bonded within 1.22 times the sum of their covalent radii plus 0.1 Å, and hollows of different stacking aren't told apart.", "search": "The learned potential PET-MAD began 18 scans and 40 guesses with the bonds half made, and refined the lowest, which it also tried at 24 other places. Another learned potential climbed from 32 copies of the lowest tops. DFT tried 3 of the lowest paths, and a lower one may exist. Moves between sites and conformers are taken to be faster than the step. One calculator jumped between all these structures, which is the likely cause of any warning on its trajectory's energy.", "known_errors": ["Against 15 barriers of small molecules on Ru, Rh, Ir and NiAl, derived from measurements (three are those of functionals that match molecular beams, one of them RPBE), the mean absolute error was 0.41 eV (46% of the mean size) in rev-vdW-DF2, 0.50 (55%) in r²SCAN+rVV10, 0.35 (39%) in optB88-vdW and 0.16 (18%) in RPBE. On average rev-vdW-DF2 put the 7 from the gas 0.56 eV (77%) too low, the 5 splittings on the surface 0.29 eV (31%) too low and the 3 recombinations 0.28 eV (22%) too high. In rev-vdW-DF2, 29 differences between them of over 0.2 eV (0.87 on average) were 58% off, and 86% had the right sign. So rev-vdW-DF2 missed our pass mark (0.2 eV and 25%, with differences under 50% off and 85% right in sign). RPBE met it. Trends between faces are barely tested. No measured case had a halogen, a precursor or a large ligand, or was on Mo or a silicide.", "In all 26 whole reactions that were checked against tabulated enthalpies (of metal halides, carbonyls and RuO₄), all four methods put the way from the gaseous precursor to the film too far uphill, by a mean 1.6 to 1.9 eV a molecule (47% to 57% of the mean size). Their spread doesn't show this error, and how it's shared among the steps is unknown.", "A random 162 steps were searched again on PET-MAD alone, about three times as hard and from another seed. In rev-vdW-DF2 its top was over 0.1 eV lower (about 14% of a typical barrier) in 24, and that much higher in 11. Only 10 of the lower ones were converged saddles that lead to the products, and those were at most 0.5 eV lower.", "As a test of the program alone, VASP made r²SCAN+rVV10 single points on the same structures for 1099 steps of smaller fragments without spin. Its barriers differed from our DFT code's by a mean 0.004 eV (0.6% of their mean size), and by at most 0.03."], "outcome": "The top is a saddle that was converged on DFT's forces, with a negative curvature along its mode. DFT relaxations from its two sides gave the structures before and after it. Those could stop at 0.05 eV/Å, so either may be a shelf and no true minimum.", "top_above_the_reactants_eV": {"rev-vdW-DF2": 0.79, "r²SCAN+rVV10": 0.77, "optB88-vdW": 0.86, "RPBE": 0.94, "range": "0.17 eV, 20% of their mean size (0.09 eV without RPBE)"}, "reaction_energy_eV": {"rev-vdW-DF2": 0.15, "r²SCAN+rVV10": 0.09, "optB88-vdW": 0.21, "RPBE": 0.25, "range": "0.16 eV, 91% of their mean size (0.12 eV without RPBE)", "signs": "agree"}, "rates": {"about": "By transition-state theory, at kT/h over the highest in free energy of the top and the two sides, with no tunnelling, diffusion or count of equivalent paths. Where two fragments meet, a constant is per site, and is to be multiplied by both coverages. The adsorbate's atoms vibrate harmonically on a rigid slab, with imaginary modes and those under 50 cm⁻¹ raised to that, which understates the entropy of what is loosely bound.", "°C": [200, 300, 400], "forward": {"rev-vdW-DF2_zero_point_change_to_the_top_eV": -0.14, "rev-vdW-DF2_prefactor_over_the_top_at_300_°C_per_s": "2.5e+12", "log10_rate_constant_per_s": {"rev-vdW-DF2": [5.4, 6.6, 7.5], "r²SCAN+rVV10": [5.6, 6.8, 7.7], "optB88-vdW": [4.6, 6.0, 7.0], "RPBE": [3.7, 5.3, 6.4], "range": [1.9, 1.5, 1.3], "range_without_RPBE": [1.0, 0.8, 0.7]}}, "backward": {"rev-vdW-DF2_zero_point_change_to_the_top_eV": 0.01, "rev-vdW-DF2_prefactor_over_the_top_at_300_°C_per_s": "4.0e+12", "log10_rate_constant_per_s": {"rev-vdW-DF2": [5.6, 6.8, 7.7], "r²SCAN+rVV10": [5.2, 6.5, 7.4], "optB88-vdW": [5.5, 6.8, 7.6], "RPBE": [5.0, 6.4, 7.3], "range": [0.6, 0.4, 0.4], "range_without_RPBE": [0.4, 0.3, 0.3]}}}, "in_rev-vdW-DF2": {"apart": {"Rh(CH2CHCHCH2)*": "Rh to 5 Rh; C to 1 Rh (×2)", "Rh(CH2CHCCH2)*": "Rh to 5 Rh; C to 1 Rh; C to 2 Rh", "H*": "H to 2 Rh"}, "along_the_path": {"before": {"eV_against_the_top_on_the_structures_mesh": -0.55, "parting_C5–H6_Å": 1.11, "bonded": "Rh to 5 Rh; C to 1 Rh (×2)"}, "top": {"eV_against_the_top_on_the_structures_mesh": 0.0, "parting_C5–H6_Å": 1.65, "bonded": "Rh to 5 Rh; C to 1 Rh; C to 2 Rh; H to 1 Rh"}, "after": {"eV_against_the_top_on_the_structures_mesh": -0.53, "parting_C5–H6_Å": 2.83, "bonded": "Rh to 5 Rh; C to 1 Rh; C to 2 Rh; H to 2 Rh"}}, "at_the_top": {"bonds_to_the_slab_Å": {"Rh1–Rh(s)": [2.58, 2.63, 2.65, 2.68, 2.72], "C2–Rh(s)": [2.17], "C5–Rh(s)": [2.08, 2.1], "H6–Rh(s)": [1.62]}, "own_bonds_Å": {"C2–C5": 1.43, "Rh1–C7": 2.26, "C5–C7": 1.48, "Rh1–C9": 2.14, "C7–C9": 1.41}, "bader_charge_e": -0.11, "bader_charges_e": {"Rh1": 0.12, "C2": -0.09, "C5": -0.17, "C7": -0.05, "C9": -0.11}, "work_function_eV": {"clean": 5.15, "with_it": 4.64}, "d_band_centre_of_the_bonded_atoms_when_clean_eV": -1.73, "largest_move_of_a_slab_atom_Å": 0.2, "wavenumbers_cm-1": "783i 82 105 132 156 187 228 305 329 348 394 447 532 583 678 688 839 873 885 899 1024 1048 1189 1281 1351 1431 1451 1834 3008 3011 3016 3094 3100", "structure_Å": "Rh1 0.00 0.00 0.81; C2 -0.36 -3.28 2.09; H3 -0.55 -4.36 2.16; H4 -0.95 -2.67 2.78; C5 0.89 -2.82 1.59; H6 2.14 -3.89 1.71; C7 1.38 -1.45 1.86; H8 2.39 -1.24 1.47; C9 0.79 -0.51 2.73; H10 1.40 0.33 3.08; H11 -0.04 -0.79 3.38; Rh(s) -1.11 1.00 -1.35; Rh(s) 1.01 -0.72 -1.45; Rh(s) 1.32 1.82 -0.65; Rh(s) -0.50 -2.50 0.08; Rh(s) -2.50 -0.74 0.04; Rh(s) 1.75 -4.08 0.14"}}, "run_times": ["a search for a fragment's poses with the learned potential PET-MAD (83 atoms): 600 s on 16 vCPUs (AMD EPYC).", "a search for a step's saddles with the learned potential PET-MAD (83 atoms): 537 s on 16 vCPUs (AMD EPYC).", "rev-vdW-DF2 search for a saddle and its ends in our DFT code, with the learned potential PET-MAD choosing the steps (83 atoms): 767 s on 16 vCPUs (AMD EPYC).", "rev-vdW-DF2 relaxation of a slab in our DFT code (72 atoms): 34 s on 16 vCPUs (AMD EPYC).", "rev-vdW-DF2 single point on a slab in our DFT code, with a search for lower electronic states, 3 runs (72 to 83 atoms): 25 to 1,103 s each on 16 vCPUs (AMD EPYC, Intel Xeon).", "r²SCAN+rVV10 single point on a slab in our DFT code, with a search for lower electronic states, 2 runs (72 to 83 atoms): 122 to 204 s each on 16 vCPUs (AMD EPYC).", "optB88-vdW single point on a slab in our DFT code, with a search for lower electronic states, 2 runs (72 to 83 atoms): 38 to 191 s each on 16 vCPUs (AMD EPYC, Intel Xeon).", "RPBE single point on a slab in our DFT code, with a search for lower electronic states, 2 runs (72 to 83 atoms): 29 to 85 s each on 16 vCPUs (AMD EPYC, Intel Xeon).", "searches for saddles and their ends with a learned potential, and not DFT (83 atoms): 34 s on one shared H100.", "rev-vdW-DF2 force constants of an adsorbate by finite differences in our DFT code, 2 runs (83 atoms): 577 to 1,590 s each on 16 vCPUs (AMD EPYC, Intel Xeon)."]}